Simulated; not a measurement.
{"formula": "GeSe2", "space_group": "Fdd2", "property": "a calculation that gave no result", "of": {"calculation": "the vibrations' shifts with pressure"}, "method": {"name": "the vibrations' shifts with pressure, for the crystal as relaxed in r²SCAN+rVV10", "program": "dft"}, "notes": ["The remaining notes are on the crystal's structure and ground state.", "The gap in r²SCAN+rVV10 is typically 20 to 30% too narrow, by our tests."], "caution": "The crystal's structure or ground state is in some doubt; see the notes after the results.", "structure": {"cell": {"a": 12.382, "b": 23.671, "c": 7.163}, "sites": [["Ge", "8a", 0, 0, 0], ["Ge", "16b", 0.1235, 0.1383, -0.0163], ["Se", "16b", 0.0484, 0.0746, 0.2051], ["Se", "16b", 0.0579, 0.1288, 0.6748], ["Se", "16b", 0.0866, 0.2306, 0.0891]], "relaxed_in": "r²SCAN+rVV10", "starting_structure": "a calculated one from the Materials Project"}, "ground_state": {"method": "r²SCAN+rVV10", "program": "dft", "energy_above_hull_meV_per_atom": 11, "magnetic_order": "none"}, "notes_on_the_results": {"notes": ["It stopped with an error.", "The remaining notes are on the crystal's structure and ground state.", "The crystal lies 11 meV per atom above another structure of this formula, one from the Materials Project in space group I-42d."]}, "run_times": {"this_calculation": ["r²SCAN+rVV10 relaxation in a fixed cell, 8 runs (18 atoms, 81 k-points): from 24 s (1 step) to 63 s (5 steps) on 16 vCPUs, summing to 5.9 min.", "The DFT code, check of an input that wasn't run, unfinished: 1 s on 16 vCPUs (Intel Xeon).", "r²SCAN+rVV10 finite-difference Γ-point phonons with their ground state, 2 runs (18 atoms, 32 k-points): 4.7 to 8.8 min each on 16 vCPUs.", "Together these used 5.2 vCPU-hours."]}}